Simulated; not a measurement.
{"formula": "Mn(NH2SO3)2·4H2O", "space_group": "P2_1/c", "property": "Bader charges", "method": {"name": "r²SCAN+U+rVV10 (U = 1.7 eV on Mn), with Bader's analysis of the density", "program": "our DFT code", "known_error": "In our tests on over 100 crystals, our DFT code's and VASP's mean charges of an element differed by 0.01 e in the median, and by about 0.3 e at most, in perchlorates, where our DFT code's match a calculation with all the electrons."}, "notes": ["Sites are numbered by element in the order of the structure's list, and are given only where an element's atoms differ by 0.05 e or more.", "A Bader charge is not an oxidation state: in a salt it's usually smaller, and in an alloy it also counts how the atoms share the space.", "Our own script averages the atoms' charges, and gives any maximum of the density on a bond between two like atoms of a non-metal or metalloid to those atoms.", "The remaining notes are on the crystal's structure and ground state.", "In our tests on oxides of divalent Mn or Ni, the gap in r²SCAN with a U was mostly too narrow, by up to 1.8 eV.", "r²SCAN+U+rVV10 can choose the wrong magnetic order, or give one to a crystal that really has none."], "caution": "The crystal's structure or ground state is in some doubt; see the notes after the results.", "values": {"mean_charges_e": {"N": -1.35, "H": 0.58, "Mn": 1.63, "S": 3.87, "O": -1.36}, "charges_of_unlike_sites_e": {"H1": 0.47, "H2": 0.65, "H3": 0.64, "H4": 0.64, "H5": 0.64, "H6": 0.46, "O1": -1.43, "O2": -1.28, "O3": -1.42, "O4": -1.27, "O5": -1.41}, "mean_basin_volumes_Å3": {"N": 14.7, "H": 2.1, "Mn": 10.0, "S": 3.9, "O": 16.6}}, "structure": {"cell": {"a": 6.014, "b": 5.202, "c": 15.25, "beta": 91.97}, "sites": [["N", "4e", 0.2602, 0.0688, 0.3133], ["H", "4e", 0.1068, 0.1277, 0.2898], ["H", "4e", 0.2375, 0.7162, 0.1275], ["H", "4e", 0.2291, 0.5597, 0.0395], ["H", "4e", 0.3091, 0.1933, 0.4236], ["H", "4e", 0.4133, 0.2183, 0.0176], ["H", "4e", 0.3759, 0.1176, 0.2688], ["Mn", "2a", 0, 0, 0], ["S", "4e", 0.254, 0.7507, 0.3245], ["O", "4e", 0.0624, 0.7073, 0.3795], ["O", "4e", 0.2268, 0.7346, 0.0637], ["O", "4e", 0.2186, 0.6315, 0.2379], ["O", "4e", 0.2771, 0.2309, 0.4856], ["O", "4e", 0.4674, 0.6809, 0.3649]], "relaxed_in": "r²SCAN+U+rVV10 (U = 1.7 eV on Mn)", "starting_structure": "a calculated one from the Materials Project"}, "ground_state": {"method": "r²SCAN+U+rVV10", "program": "our DFT code", "energy_above_hull_meV_per_atom": 60, "magnetic_order": "ferromagnetic", "kind_of_order_is_decided_in_this_method": false}, "notes_on_the_results": {"notes": ["The remaining notes are on the crystal's structure and ground state.", "The magnetic order is undecided, since the lowest states are too close to rank with confidence.", "The gap depends on the order: in r²SCAN+U+rVV10 and on the same k-points, another state, with opposed spins and no net moment, has a gap that is 0.19 eV wider."]}, "run_times": {"this_property": ["Our DFT code, r²SCAN+U+rVV10 single point with Bader charges (54 atoms, 96 k-points, spin-polarised): 98 s on 16 vCPUs (Intel Xeon)."]}}